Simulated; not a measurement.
{"formula": "ZrMo2O8", "space_group": "C2/c", "property": "lattice thermal conductivity", "of": {"temperature_K": 600}, "method": {"name": "the phonons' Boltzmann equation with three-phonon, four-phonon and isotope scattering, and wave-like tunnelling between branches, on forces from r²SCAN", "program": "The DFT code, phono3py 4.13 and FourPhonon 1.3, with our own scripts for the force constants", "known_error": "In our test of r²SCAN near 300 K on 7 crystals with such strongly damped phonons, it was typically a factor of 1.4 from the measured value, and mostly too low."}, "notes": ["The conductivity is a mean over directions, for the perfect lattice as it is at 0 K, whether or not that survives to this temperature.", "The force constants were fitted to the forces in 70 randomly displaced supercells, with Born charges found by perturbation theory with r²SCAN.", "The strongest bonds set the cubic forces' share, which says little of a loosely held atom.", "The carriers' medians are weighted by the heat that each mode carries, and that of the free path needn't be the product of the other two. These medians follow whichever modes still carry the heat, so more scattering can raise them.", "Branches are counted from the lowest at each wavevector.", "The phonons' mesh has 350 wavevectors, and a listed mode's share of the heat is that of all its equivalent wavevectors together. The modes nearest Γ also stand for the longer waves that the mesh misses, so their shares, and those of the lowest frequencies, depend on the mesh. The four-phonon rates are sampled at random, so the lifetime and share of a mode that is scattered mostly that way can be far off.", "Tunnelling between branches is in the conductivity, and is left out of the shares of the heat and of the medians.", "The grains' walls are taken to scatter every phonon. The values by axis within one grain have the bulk crystal's tunnelling.", "An element's sites are numbered in the order in which the structure lists them.", "Wavevectors q are in the reciprocal axes of the conventional cell.", "The remaining notes are on the crystal's structure and ground state.", "In a wide-gap oxide of Ti, V, Nb, Ta, Mo or W, the gap in r²SCAN is typically 0 to 15% below the measured edge of absorption, by our tests."], "caution": "Some of these results are doubtful; see the notes after them.", "structure": {"cell": {"a": 11.479, "b": 7.92, "c": 7.48, "beta": 122.27}, "sites": [["Zr", "4e", 0, 0.0198, 0.25], ["Mo", "8f", 0.2171, 0.2782, 0.7584], ["O", "8f", 0.0938, 0.1135, 0.5805], ["O", "8f", 0.1323, 0.4619, 0.6656], ["O", "8f", 0.1465, 0.2035, 0.2871], ["O", "8f", 0.1537, 0.1645, 0.9384]], "relaxed_in": "r²SCAN", "starting_structure": "a measured one from the Crystallography Open Database"}, "values": {"conductivity_W_per_m_K": 1.5, "conductivity_by_axis_W_per_m_K": {"a": 1.6, "b": 1.3, "c": 1.6}, "principal_conductivities_W_per_m_K": [1.3, 1.5, 1.7], "isotopically_pure_conductivity_W_per_m_K": 1.5, "conductivity_in_100_nm_grains_W_per_m_K": 1.5, "conductivity_by_axis_within_one_100_nm_grain_W_per_m_K": {"a": 1.5, "b": 1.3, "c": 1.5}, "frequency_below_which_heat_is_carried_in_100_nm_grains_cm-1": {"50%": 106, "90%": 693}, "percent_of_heat_by_the_lowest_three_branches_in_100_nm_grains": 42, "lattice_thermal_diffusivity_mm2_per_s": 0.53, "isochoric_heat_capacity_MJ_per_m3_K": 2.86, "heat_carriers": {"median_free_path_nm": 1.5, "median_speed_km_per_s": 2.5, "median_lifetime_ps": 0.7, "percent_of_heat_capacity_that_carries_half_the_heat": 2.1}, "frequency_below_which_heat_is_carried_cm-1": {"50%": 89, "90%": 678}, "percent_of_heat_by_frequency_cm-1": {"0 to 100": 53, "100 to 200": 12, "200 to 300": 6, "300 to 400": 7, "400 to 500": 3, "500 to 600": 3, "600 to 700": 8, "700 to 800": 4, "over 800": 5}, "percent_of_heat_by_branch": {"1": 19, "2": 18, "3": 9, "4": 2, "5": 2, "6": 2, "7 to 66": 48}, "modes_that_carry_the_most_heat": [{"branch": 1, "at": "q = (0, 0, 1/7)", "equivalent_wavevectors": 2, "frequency_cm-1": 23, "speed_km_per_s": 3.2, "lifetime_ps": 16, "percent_of_heat": 2.8}, {"branch": 1, "at": "q = (1/5, 0, 0)", "equivalent_wavevectors": 2, "frequency_cm-1": 21, "speed_km_per_s": 3.0, "lifetime_ps": 16, "percent_of_heat": 2.4}, {"branch": 2, "at": "q = (0, 0, 1/7)", "equivalent_wavevectors": 2, "frequency_cm-1": 24, "speed_km_per_s": 3.1, "lifetime_ps": 14, "percent_of_heat": 2.2}, {"branch": 1, "at": "q = (1/5, 1/5, −1/7)", "equivalent_wavevectors": 4, "frequency_cm-1": 30, "speed_km_per_s": 3.1, "lifetime_ps": 6.8, "percent_of_heat": 2.2}, {"branch": 2, "at": "q = (0, 1/5, 1/7)", "equivalent_wavevectors": 4, "frequency_cm-1": 40, "speed_km_per_s": 3.6, "lifetime_ps": 4.5, "percent_of_heat": 2.0}, {"branch": 2, "at": "q = (1/5, 1/5, −1/7)", "equivalent_wavevectors": 4, "frequency_cm-1": 40, "speed_km_per_s": 3.3, "lifetime_ps": 4.8, "percent_of_heat": 1.8}, {"branch": 2, "at": "q = (0, 1/5, 0)", "equivalent_wavevectors": 2, "frequency_cm-1": 35, "speed_km_per_s": 3.8, "lifetime_ps": 5.3, "percent_of_heat": 1.7}, {"branch": 1, "at": "q = (0, 1/5, 1/7)", "equivalent_wavevectors": 4, "frequency_cm-1": 31, "speed_km_per_s": 3.3, "lifetime_ps": 4.3, "percent_of_heat": 1.5}], "heat_capacity_weighted_anharmonic_linewidth_percent_of_frequency": 6.8, "that_linewidth_without_four_phonon_scattering_percent": 4.3, "cubic_forces_at_classical_thermal_displacements_percent_of_harmonic": 19, "four_phonon_percent_of_heat_carrying_phonons_scattering": 32, "tunnelling_percent_of_conductivity": 47}, "ground_state": {"method": "r²SCAN", "program": "dft", "energy_above_hull_meV_per_atom": 0, "magnetic_order": "none"}, "notes_on_the_results": {"notes": ["The direction of the lowest principal value lies along b.", "The conductivity would be 34% higher without four-phonon scattering, and unchanged in the relaxation-time approximation.", "Our own correction for the longest sound waves, which phono3py's mesh samples poorly, gives 6% of the conductivity.", "Tunnelling isn't calculated again for the mean values without four-phonon scattering, with one isotope of each element and in grains, but is held at 0.72 W/(m K).", "By the fitted force constants, the lowest optical mode at Γ is 65 cm⁻¹, with 51% of its kinetic energy on Mo and 49% on O (25% on O2 and 19% on O3); and the lowest mode of the waves that double the cell, at q = (1/2, 1/2, 0), is 38 cm⁻¹, with 37% of its kinetic energy on O (17% on O2), 36% on Mo and 27% on Zr. Under 40 cm⁻¹ the fit can be off by tens of cm⁻¹, and can hide a weak instability.", "At 600 K its phonons are strongly damped. Heat then also shifts their frequencies, which is left out, and can change the value by a third or more.", "A separate calculation of its harmonic spectrum, by frozen waves, found no imaginary mode at its own wavevectors."]}, "run_times": {"this_property": ["Drawing of randomly displaced supercells: 2 s on 4 vCPUs (AMD EPYC).", "r²SCAN single point, 56 runs: from 8 s (110 atoms, 2 k-points) to 28 s (110 atoms, 6 k-points) on 16 vCPUs (AMD EPYC), summing to 15 min.", "r²SCAN single point, 18 runs: from 22 s (66 atoms, 4 k-points) to 27 s (88 atoms, 2 k-points) on 4 vCPUs (AMD EPYC), summing to 7.4 min.", "r²SCAN DFPT permittivity and Born charges with their ground state (22 atoms, 36 k-points, further k-points of its own for the field's response): 19 s on 16 vCPUs (AMD EPYC).", "phono3py and FourPhonon, phonon Boltzmann transport with three-phonon scattering and randomly sampled four-phonon processes, after a fit of force constants to given forces (22 atoms, 350 three-phonon q-points): 8.3 min on 16 vCPUs (Intel Xeon).", "Together these used 6.8 vCPU-hours."]}}